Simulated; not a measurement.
{"formula": "Rb6NpO6", "space_group": "R-3", "property": "magnetic ground state among collinear orders", "method": {"name": "r²SCAN+U (U = 1 eV on Np)", "program": "dft", "known_error": "Our tests don't give its error for the magnetic order of a compound of Np or Pu, and it can choose the wrong order, or give one to a crystal that really has none."}, "notes": ["The moments are spins alone, and a site's is that within a sphere whose radius is about 0.4 of its atom's shortest bond.", "The values with spin–orbit coupling rest on a further run, with no atom moved and the spins started along c. All the others leave it out. A small change in an actinide's spin doesn't show that the coupling matters little.", "The moments on neptunium are the spins alone, without the orbital moment, which opposes the spin and is usually as large or larger. The real moments on neptunium, and their order, may be quite different, or they may vanish.", "With spin–orbit coupling a gap in r²SCAN+U is usually too narrow, so it needn't be nearer the real one than the gap without."], "caution": "Some of these results are doubtful; see the notes after them.", "values": {"magnetic_order": "ferromagnetic", "kind_of_order_is_decided_in_this_method": false, "net_moment_μB_per_formula_unit": 1.0, "magnetisation_T": 0.042, "site_moments_μB": {"Np": 1.1, "O": -0.05}, "with_spin_orbit": {"sizes_of_spin_moments_μB": {"Np": 1.02}, "net_spin_moment_μB_per_formula_unit": 0.95}, "without_it_on_the_same_k_points": {"sizes_of_spin_moments_μB": {"Np": 1.1}, "net_spin_moment_μB_per_formula_unit": 1.0}, "list_of_orders": [{"order": "spins opposed in 1/3 of the Np–Np pairs at 6.73 Å", "energy_meV_per_magnetic_atom": 0.0}, {"order": "spins opposed in 2/3 of the Np–Np pairs at 6.73 Å", "energy_meV_per_magnetic_atom": 0.0}, {"order": "parallel spins", "energy_meV_per_magnetic_atom": 0}, {"order": "spins opposed in all of the Np–Np pairs at 6.73 Å", "energy_meV_per_magnetic_atom": 0.1}]}, "structure": {"cell": {"a": 10.47, "c": 8.865}, "sites": [["Rb", "18f", 0.0473, 0.2549, 0.6666], ["Np", "3a", 0, 0, 0], ["O", "18f", 0.0346, 0.1787, 0.1367]], "relaxed_in": "r²SCAN+U (U = 1 eV on Np)", "starting_structure": "a guess, made by putting other elements into another crystal's structure, and relaxing or resizing it with learned potentials"}, "ground_state": {"method": "r²SCAN+U", "program": "dft", "energy_above_hull_meV_per_atom": 0}, "notes_on_the_results": {"notes": ["By their coarse meshes of k-points, the list's energies can be several meV off.", "The lowest orders that were compared lie within 1 meV per magnetic atom of each other, so in this method the crystal would order only below about 10 K, if at all, unless other pairs of spins couple more strongly.", "The magnetic order is undecided, since the lowest states are too close to rank with confidence. One of them has opposed spins and no net moment, and the values are for another.", "This is the lowest state found from five collinear starts. The list's distances and energies, per Np, are from rougher runs with fewer k-points, on the structure relaxed from parallel spins. With the full k-points, and relaxed only where that promised a gain, the best other state lies within 0.1 meV per Np of it. The list leaves out the state without moments, which lies at +922.", "The electrons with a U may settle in several states, and this is the lowest that a search found in this cell."]}}